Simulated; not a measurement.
{"formula": "Ba3CaMg4", "space_group": "P4/mmm", "property": "optical response and colour of a metal", "method": {"name": "r²SCAN", "program": "dft", "known_error": "In our tests on 21 metals, its reflectance near 633 nm missed the measured one by 4 percentage points in the median, but by 19 to 28 in copper, TiN and AuAl₂, and in an earlier test by 38 in VN."}, "notes": ["The spectrum is that of independent particles, without local fields or spin–orbit coupling. The free electrons' damping isn't calculated, but taken as 0.1 eV. The transitions between bands are smeared by 0.1 eV, and their lifetimes, which would smooth peaks and dips, are left out.", "A reflectance is a flat surface's at normal incidence, and the colour is that of its mirror reflection in daylight. They and ε are means over polarisations. The film is free-standing and has that mean ε, and the sunlight is AM1.5G. The sphere is far smaller than the wavelength, and a value for a range is a mean over photon energy. The dip is the lowest clear local minimum from 390 to 750 nm, and its place is only rough.", "The lowest plasmon is taken as the first energy at which ε₁ rises through zero with an ε₂ under 2, or under 5 if that zero is sharp. The strongest peak of energy loss can lie far higher. Over 8 eV ε₁ often grazes zero, so the plasmon can be many eV wide, and another zero could have counted. Its energy hasn't been tested against measurement."], "structure": {"cell": {"a": 4.268, "c": 17.198}, "sites": [["Ba", "1a", 0, 0, 0], ["Ba", "2g", 0, 0, 0.2628], ["Ca", "1b", 0, 0, 0.5], ["Mg", "2h", 0.5, 0.5, 0.1308], ["Mg", "2h", 0.5, 0.5, 0.3998]], "relaxed_in": "r²SCAN", "starting_structure": "a calculated one from the Alexandria database"}, "values": {"unscreened_plasma_energy_of_free_electrons_eV": 3.57, "least_unscreened_plasma_energy_over_polarisations_eV": 3.17, "polarisation_of_plasmon_and_onset": "across c", "lowest_plasmon_eV": 8.48, "interband_onset_eV": null, "reflectance_percent": {"450 nm": 56, "550 nm": 56, "633 nm": 52, "650 nm": 51}, "permittivity_at_633_nm": {"ε1": -3.3, "ε2": 13}, "dip_in_reflectance": {"wavelength_nm": 720, "reflectance_percent": 50}, "interband_ε2": {"0.5 eV": 57, "0.75 eV": 37, "1 eV": 15, "1.25 eV": 9.7, "1.5 eV": 10, "2 eV": 13, "3 eV": 6.4, "5 eV": 2.1}, "plasmonic_quality_−ε1/ε2_at_633_nm": 0.26, "colour_CIELAB": {"L*": 79, "a*": -2, "b*": 0, "C*": 2}, "sunlight_absorbed_by_an_opaque_piece_percent": 39, "daylight_through_a_10_nm_film_percent": 36, "width_of_hyperbolic_range_eV": 0.0, "absorption_of_a_small_sphere_in_water_um2_per_um3": {"400 to 700 nm": 30, "700 to 1350 nm": 10}, "mean_interband_ε2_from_800_to_2500_nm": 23}, "ground_state": {"method": "r²SCAN", "program": "dft", "energy_above_hull_meV_per_atom": 33, "magnetic_order": "none"}, "notes_on_the_results": {"notes": ["The free electrons' plasma energy is 3.57 eV (3.8 across c and 3.2 along c). The plasmon is given for light polarised across c, where the crystal conducts best. With the transitions between bands, the lowest plasmon lies at 8.48 eV, where that polarisation's ε₁ rises through zero and ε₂, with the free electrons' part, is 0.28.", "Up to 8 eV, the mean ε₂ of the transitions between bands has local peaks of 13 at 2.0 eV and 0.72 at 7.6 eV. For light polarised across c, the ε₂ of the transitions between bands is already over 1 at 0.3 eV, the lowest energy that is looked at, so no onset is given. A clear window, in which it stays under 1 just above the plasmon, is looked for only where the plasmon lies under 5 eV.", "At 633 nm, depending on the polarisation, it reflects 51% across c and 54% along c, a contrast of 3 points.", "The absorption of a small sphere of it in water has no strong, clear peak between 0.5 and 5 eV, but rises to 159 μm² per μm³ by 5 eV. The sphere's plasmon needs ε₁ near −3.5 and a small ε₂."]}, "run_times": {"this_property": ["r²SCAN single point with independent-particle optics (8 atoms, 196 k-points, 98-point k-mesh for the optics, 146 bands, k·p interpolation between the k-points): 73 s on 4 vCPUs (AMD EPYC)."]}}